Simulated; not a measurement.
{"formula": "Ba3SrO4", "space_group": "Pm-3m", "property": "Seebeck coefficient against doping and temperature", "of": {"carriers": "holes"}, "method": {"name": "Boltzmann equation at a constant relaxation time, on r²SCAN's bands with spin–orbit coupling", "program": "The DFT code and BoltzTraP2 26.3.1", "known_error": "In our only tests with gaps over 1 eV in r²SCAN, on three oxides and TiCoSb, whose gaps reach 2.2 eV, it fell short of all 14 measured coefficients, typically by a third."}, "notes": ["BoltzTraP2 interpolated the bands from 74 k-points that symmetry leaves distinct, and misses further points near the edges by about 1 meV.", "Each mass is that of one parabolic band with as many holes and the same conductivity or Seebeck coefficient.", "While one sign of carrier conducts, the coefficient depends on how the relaxation time changes with energy, and not on its length. The second set of values has scattering in proportion to the density of states, which in doped crystals missed measurements by more, nearly always falling short, and sometimes had the wrong sign.", "Doping only moves the Fermi level in the static crystal's bands, which is crude at 10²¹ per cm³. Phonon drag and polarons are left out, and whether the crystal can be so doped or so heated isn't calculated.", "The remaining notes are on the crystal's structure and ground state.", "The gap in r²SCAN is typically 20 to 30% too narrow, by our tests."], "caution": "Some of these results are doubtful; see the notes after them.", "values": {"net_doping_per_cm3": [1e+18, 1e+19, 1e+20, 1e+21], "seebeck_coefficient_microvolt_per_K": {"300 K": [604, 410, 240, 116], "600 K": [752, 554, 360, 183], "900 K": [818, 620, 423, 234]}, "seebeck_coefficient_with_scattering_by_density_of_states_microvolt_per_K": {"300 K": [470, 276, 117, 66], "600 K": [626, 429, 243, 113], "900 K": [714, 516, 322, 156]}, "conductivity_over_relaxation_time_1e18_per_ohm_m_s": {"300 K": [0.02, 0.2, 1.9, 20], "600 K": [0.019, 0.19, 1.9, 19], "900 K": [0.019, 0.19, 1.9, 18]}, "fermi_level_below_the_valence_band_top_eV": {"300 K": [-0.1, -0.04, 0.03, 0.14], "600 K": [-0.28, -0.16, -0.04, 0.11], "900 K": [-0.5, -0.32, -0.14, 0.06]}, "conductivity_mass_in_electron_masses": {"300 K": [1.4, 1.4, 1.4, 1.4], "600 K": [1.5, 1.5, 1.5, 1.5], "900 K": [1.5, 1.5, 1.5, 1.5]}, "seebeck_mass_in_electron_masses": {"300 K": [2.4, 2.4, 2.9, 4.3], "600 K": [3.7, 3.7, 3.8, 4.1], "900 K": [4.1, 4.1, 4.2, 4.3]}, "highest_power_factor_over_relaxation_time_1e10_W_per_m_K2_s": {"300 K": 26, "600 K": 64, "900 K": 100}, "doping_at_that_power_factor_per_cm3": {"300 K": 1e+21, "600 K": 1e+21, "900 K": 1e+21}, "seebeck_coefficient_at_that_power_factor_microvolt_per_K": {"300 K": 116, "600 K": 183, "900 K": 234}, "gap_of_these_bands_eV": 2.41}, "structure": {"cell": {"a": 5.462}, "sites": [["Ba", "3c", 0, 0.5, 0.5], ["Sr", "1a", 0, 0, 0], ["O", "1b", 0.5, 0.5, 0.5], ["O", "3d", 0.5, 0, 0]], "relaxed_in": "r²SCAN", "starting_structure": "a calculated one from the Materials Project"}, "ground_state": {"method": "r²SCAN", "program": "dft", "energy_above_hull_meV_per_atom": 36, "magnetic_order": "none"}, "notes_on_the_results": {"notes": ["The bands have a gap of 2.41 eV, against a gap of 2.51 eV without spin–orbit coupling.", "Within 0.3 eV of their top, the valence bands have maxima at Γ (one valley), at Γ (one valley, shared by 2 bands, 0.09 eV lower) and at Γ (one valley, 0.26 eV lower).", "The highest power factor is sought among the dopings of 10¹⁷ to 10²¹ per cm³ that give the coefficient the carriers' own sign, and leave the Fermi level within 0.5 eV of the gap. At 300, 600 and 900 K it is still rising at one of those limits.", "The remaining notes are on the crystal's structure and ground state.", "Another structure of this formula, one from Alexandria in space group Cmmm, lies 13 meV per atom below the crystal."]}, "run_times": {"this_property": ["r²SCAN+SOC single point with band energies, 2 runs (8 atoms, 54 k-points): 13 s (bands at 19 k-points) and 13 s (bands at 17 k-points) on 4 vCPUs (AMD EPYC).", "r²SCAN+SOC single point with band energies (8 atoms, 54 k-points, bands at 62 k-points): 10 s on 16 vCPUs (AMD EPYC).", "BoltzTraP2, band interpolation and Boltzmann transport (8 atoms, 15 bands, 74 irreducible k-points): 5 s on 4 vCPUs (AMD EPYC).", "BoltzTraP2, band interpolation and search for valleys (8 atoms, 15 bands, 74 irreducible k-points): 2 s on 4 vCPUs (AMD EPYC).", "Together these used 4.9 vCPU-minutes."]}}